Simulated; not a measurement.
{"formula": "Ra2HgSb2", "space_group": "Ibam", "property": "Mössbauer parameters", "of": {"nucleus": "121Sb"}, "method": {"name": "r²SCAN+rVV10", "program": "dft", "known_error": "In our tests its isomer shifts missed 16 measured ones by 0.5 mm/s on average, and its quadrupole couplings missed 83 measured ones of various elements, three of them Sb's, by 10% in the median."}, "notes": ["The parameters are for atoms at rest. Velocities are for the γ ray of 37.13 keV. The coupling is eQVzz, for the ground level's tabulated quadrupole moment Q of −543 mb (Stone, IAEA, INDC(NDS)-0833, 2021).", "The isomer shift is against InSb, from the density at the nucleus by a straight line that is fitted to the measured shifts of 16 sites. In our tests that line put InSb itself at +0.47 mm/s, and not at zero. How well it ranks similar crystals hasn't been tested.", "Spin–orbit coupling is left out, which can move the gradients at and beside Hg and Sb. In our tests it moved some heavy elements' by next to nothing, and Bi's in Bi₂Se₃ by over half.", "The remaining notes are on the crystal's structure and ground state.", "Nearly all the compounds of Ra from which the hull is built are copies of like elements' compounds, so a missing competing phase is likelier than usual.", "The ground state's two gaps alone don't show whether spin–orbit coupling has inverted the bands.", "With spin–orbit coupling a gap in r²SCAN+rVV10 is usually too narrow, unless the bands are inverted, so it needn't be nearer the real one than the gap without."], "caution": "The crystal's structure or ground state is in some doubt; see the notes after the results.", "values": {"sites": {"Sb": {"isomer_shift_mm_per_s": 0.48, "quadrupole_coupling_mm_per_s": 9.69, "Vzz_1e21_V_per_m2": -22.1, "asymmetry": 0.18, "Vzz_axis": "at 90° to its shortest bond (to Hg)"}}}, "structure": {"cell": {"a": 7.471, "b": 14.706, "c": 7.326}, "sites": [["Ra", "8j", 0.2042, 0.3635, 0], ["Hg", "4a", 0, 0, 0.25], ["Sb", "8j", 0.2137, 0.1144, 0]], "relaxed_in": "r²SCAN+rVV10", "starting_structure": "a guess, made by putting other elements into another crystal's structure, with its cell estimated from like compounds, by learned potentials and a fit to DFT's volumes"}, "ground_state": {"method": "r²SCAN+rVV10", "program": "dft", "energy_above_hull_meV_per_atom": 0, "magnetic_order": "none"}, "notes_on_the_results": {"notes": ["By Löwdin's projections, Sb's valence shell holds 1.58 s and 4.00 p electrons, of which the p orbital along the axis of Vzz holds 1.44 electrons, and the two across it 1.28 each on average. These counts move charge from anions to cations, so they compare only between sites with like neighbours, and to about 0.03 electron. In our tests an imbalance of under 0.2 electron followed the gradient poorly. In a few test crystals an s electron was worth about −19 mm/s of shift, and a p electron +1.", "The remaining notes are on the crystal's structure and ground state.", "In r²SCAN+rVV10, a gap as narrow as this crystal's is often half the real one, or less."]}, "run_times": {"this_property": ["r²SCAN+rVV10 single point with electric field gradients (10 atoms, 96 k-points): 76 s on 4 vCPUs (Intel Xeon).", "r²SCAN+rVV10 single point (10 atoms, 96 k-points): 60 s on 4 vCPUs (Intel Xeon).", "Together these used 9.1 vCPU-minutes."]}}